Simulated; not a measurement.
{"formula": "NdMnSbO", "space_group": "P4/nmm", "property": "refractive index and optical absorption", "method": {"name": "r²SCAN by independent particles, moved to HSE06's gap, without excitons, local fields, phonons or spin–orbit coupling", "program": "our DFT code", "known_error": "We have no test on magnets or with 4f electrons held in the core, and in our tests on 54 other crystals with direct gaps over 1.2 eV, it missed the refractive index measured below the gap by 3% on average."}, "notes": ["Spin–orbit coupling, which is left out, narrows the band gap by an estimated 0.09 eV, and may move the onsets by as much.", "The onsets share the error of HSE06's gap. In our tests on eight chalcogenides of divalent manganese, HSE06 missed the measured gap by 0.3 eV on average, and was about 1 eV too narrow in the one oxide.", "Coordinates of k are in the reciprocal axes of the conventional cell.", "The remaining notes are on the crystal's structure and ground state.", "Nd is calculated as trivalent, with its 4f electrons held in the core, so their moment and levels are left out. Its PAW file is pslibrary's, regenerated with an added f projector that was set by agreement with VASP.", "The ground state's values with spin–orbit coupling are our DFT code's without it, plus the changes that VASP finds in r²SCAN, since our DFT code can't add it with our PAW files that hold 4f electrons in the core.", "r²SCAN can choose the wrong magnetic order, or give one to a crystal that really has none."], "caution": "Some of these results are doubtful; see the notes after them.", "values": {"refractive_index_at_long_wavelengths": 3.11, "electronic_permittivity": 9.68, "refractive_index_at_589_nm": 3.7, "refractive_index_at_589_nm_by_polarisation": {"across c": 3.71, "along c": 3.68}, "birefringence_at_long_wavelengths": 0.206, "birefringence_at_589_nm": 0.021, "abbe_number": null, "onset_of_direct_absorption_at_1_per_μm_eV": 1.46, "onset_above_band_gap_eV": 0.37, "onset_of_direct_absorption_at_10_per_μm_eV": 2.31, "direct_absorption_at_589_nm_per_μm": 5.6, "efficiency_of_an_ideal_solar_cell_0.5_μm_thick_by_direct_absorption_percent": 22.0}, "structure": {"origin_choice": 2, "cell": {"a": 4.184, "c": 9.563}, "sites": [["Nd", "2c", 0.25, 0.25, 0.3837], ["Mn", "2a", 0.75, 0.25, 0], ["Sb", "2c", 0.25, 0.25, 0.8185], ["O", "2b", 0.75, 0.25, 0.5]], "relaxed_in": "r²SCAN", "starting_structure": "a calculated one from the Materials Project"}, "ground_state": {"method": "r²SCAN", "program": "our DFT code", "energy_above_hull_meV_per_atom": 0, "magnetic_order_without_4f_moments": "antiferromagnetic"}, "notes_on_the_results": {"notes": ["Every transition is moved up by 0.39 eV, which makes the least direct gap 1.46 eV, as in HSE06. The band gap in HSE06 is 1.09 eV, and without phonons nothing is absorbed between the two.", "The transition across r²SCAN's least direct gap, at a point near k = (0, 0, 0.14), is allowed: its Kane energy 2|p|²/m is 1.96 eV, as a mean over polarisations (2.9 across c and 0.00 along c). That is summed over the 2 transitions within about 0.03 eV of the lowest.", "Some polarisation reaches 1 per μm at 1.46 eV, and at 1.87 eV all of them do, a spread of 0.41 eV. By axis, it is first reached at 1.46 eV across c and 1.87 eV along c.", "Up to 8 eV, the mean ε₂, smoothed, has peaks of 12 at 3.1 eV and 11 at 5.2 eV.", "Light of 589 nm lies above the direct gap, so the index there is the real part of a complex one, which we haven't tested and which can change fast with the wavelength. The mean index rises by 0.4460 from 656 to 486 nm, for an Abbe number of 6.1, which doesn't count, since the crystal absorbs at or near those wavelengths.", "Sunlight (AM1.5G) offers 44.4 mA/cm² above the band gap of 1.09 eV, of which a film 500 nm thick on a mirror, with no reflection at its front, absorbs 30.3 by direct transitions. With only the radiative loss of a perfect absorber with that gap, a film's efficiency would be 22.0%. With so indirect a gap a real film also absorbs with a phonon's help, as silicon does, and could be far more efficient.", "In a magnet one shift for all transitions is crude, and those within an ion's own shell, which colour many such crystals, are missing. If p, d or f levels of Sb form a band edge, spin–orbit coupling mixes them, which can shrink the spread between polarisations. The 4f electrons of Nd are held in the core, so every transition from or to them is missing, and the real crystal can absorb light below these onsets.", "The remaining notes are on the crystal's structure and ground state.", "Without a U, the gap in r²SCAN of a compound with moments on an open d shell can be several times too narrow."]}, "run_times": {"this_property": ["Our DFT code, HSE06 single point with band energies (8 atoms, 75 k-points, bands at 7 k-points, spin-polarised): 3.7 min on 16 vCPUs (AMD EPYC).", "Our DFT code, PBEsol+U single point (8 atoms, 16 k-points, spin-polarised): 8 s on 4 vCPUs (AMD EPYC).", "Our DFT code, HSE06 single point (8 atoms, 75 k-points, spin-polarised): 70 s on 16 vCPUs (AMD EPYC).", "Our DFT code, r²SCAN single point with independent-particle optics, 2 runs (8 atoms, 256 k-points, spin-polarised): 66 s (1 k-point for the optics, 32 empty bands) and 8.6 min (53 empty bands) on 4 vCPUs (AMD EPYC).", "Together these used 2.0 vCPU-hours."]}}